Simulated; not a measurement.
{"step": "Si–H + NH₃ → Si–NH₂ + H₂", "site": "a dangling bond on Si, backed by two O and one Si", "place": "0.9 Å into the amorphous SiO₂ from interface 1, Si(001) under SiO₂", "stack": "SiO₂ on Si(001) (model 2)", "series": ["a molecule that takes the H off one passivated site (at H134, a dangling bond on Si, backed by two O and one Si) in a stack of SiO₂ on Si(001) (model 2), by the molecule", "the step X–H + NH₃ → X–NH₂ + H₂ (X is the site's own atom), at the dangling bonds in a stack of SiO₂ on Si(001) (model 2)"], "model": "The clean cell has 257 atoms and is 12.2 × 12.2 Å in the plane. It repeats 18 Å of Si and 12 Å of amorphous SiO₂, with no vacuum. In the plane the Si has r²SCAN's lattice constant (a = 5.444 Å). The film is one small, fully bonded network of about 2.2 g/cm³, which stands in for the glass. The channel's atoms with one, two and three bonds to O number 5, 4 and 3 at interface 1, and 3, 4 and 5 at interface 2. The cell is one of 48 networks that were annealed by switching bonds under a model of springs, with six H atoms on chosen sorts of site. The learned potential PET-MAD relaxed the lowest, and r²SCAN chose among eight for a low energy, a clean gap, a small field in the channel and a usual density. The cell was aged until 47 anneals and pushes with PET-MAD proposed nothing that r²SCAN put 0.01 eV lower. r²SCAN then relaxed its atoms and its period. A real interface has many local structures, and this is only one.", "method": "Plane-wave PAW DFT in our DFT code, with waves that fade out about a cutoff of 510 eV and end at 561, the one k-point (¼, ¼, ¼) and 0.01 eV of Gaussian smearing. A model of springs sketched routes for this step, with its possible partners and the sides from which they meet. A learned potential followed those, and proposed 3 routes. The meta-GGA r²SCAN took a single point at each one's top, and relaxed the ends of the lowest 1, with all atoms free in a fixed lattice. It ran a climbing-image nudged elastic band of five inner images on 1 of them. The screened hybrid HSE06 then relaxed that route's ends and band again. The values in the double range-separated hybrid HISS are single points on HSE06's structures. The values in r²SCAN+rVV10 and the GGA RPBE are single points on r²SCAN's structures. The periodic images of each stage's fitted dipole are removed by this study's own model of layered dielectrics. Every functional's start, top and end were solved with a search for lower electronic states. This is one step at one site of one model, and another mechanism can be lower. The energies have no vibrations, tunnelling or temperature.", "known_errors": "Against 10 measured activation energies of H₂'s reaction with dangling bonds and of the H's loss, with zero-point terms, HSE06 was 0.35 eV off on average (16% of their size). That missed our marks, but beat predicting no change between like cases. The others' mean misses were: HISS 0.36 eV (17%), r²SCAN 0.39 eV (18%). At the Si and Ge of a channel, its barriers counted from H₂ in the gas were on average 0.33 eV too low (21%), and its energies to free an H atom 0.48 eV too high (18%). Some of the measured barriers count from H₂ dissolved in the oxide, which could move that first error by 0.1 eV (6%) either way. Those are all in Si, SiGe, SiC or SiO₂, and no other material's, passivant's or step's energy was checked. In 162 cases drawn at random, a wider search from another seed found a top over 0.1 eV lower in r²SCAN for 11, by up to 1.05 eV (65% of its barrier). In 124 cases, VASP's r²SCAN barrier on the same structures differed by 0.01 eV on average (0.9%).", "conventions": "The reaction energy is the end's less the start's. Each is this route's own local minimum, with the reactants or the products side by side, and their lowest form can lie well under it. Atoms keep their numbers in the clean stack, but for added ones and the site's own H, which follow those, and z runs across the layers. Each near atom is given in one periodic image, so a bond may cross the cell's edge. An IAO charge is an atom's charge in our DFT code's intrinsic atomic orbitals.", "bonds_in_HSE06": {"broken": ["Si133–H258", "N259–H262"], "formed": ["Si133–N259", "H258–H262"]}, "barrier_eV": {"HSE06": 1.32, "HISS": 1.47, "r²SCAN": 1.22, "r²SCAN+rVV10": 1.2, "RPBE": 1.29}, "reverse_barrier_eV": {"HSE06": 0.8, "HISS": 0.98, "r²SCAN": 0.77, "r²SCAN+rVV10": 0.76, "RPBE": 0.62}, "reaction_energy_eV": {"HSE06": 0.51, "HISS": 0.49, "r²SCAN": 0.46, "r²SCAN+rVV10": 0.44, "RPBE": 0.67}, "eV over the neutral passivated site alone and NH₃ in the gas": {"start": {"HSE06": 0.0, "HISS": -0.05, "r²SCAN": -0.2, "r²SCAN+rVV10": -0.43, "RPBE": 0.32}, "top": {"HSE06": 1.31, "HISS": 1.42, "r²SCAN": 1.03, "r²SCAN+rVV10": 0.77, "RPBE": 1.61}, "end": {"HSE06": 0.51, "HISS": 0.44, "r²SCAN": 0.26, "r²SCAN+rVV10": 0.02, "RPBE": 0.99}}, "agreement_of_the_functionals": {"spread_of_the_barrier": "0.27 eV, or 20% of HSE06's barrier", "all_give_the_reaction_energy_one_sign": true}, "paths": {"HSE06": {"distance_along_it_angstrom": [0.0, 2.13, 3.91, 5.77, 7.97, 9.36, 10.83], "uncorrected_energy_eV": [0.0, 0.15, 0.29, 0.46, 1.32, 0.62, 0.51], "lengths_angstrom": {"Si133–H258": [1.47, 1.47, 1.49, 1.54, 2.75, 2.62, 2.69], "Si133–N259": [3.42, 2.98, 2.12, 2.01, 1.8, 1.71, 1.7], "H258–H262": [2.98, 2.9, 2.36, 2.2, 1.01, 0.75, 0.74], "N259–H262": [1.01, 1.01, 1.02, 1.01, 1.27, 2.16, 2.31]}}, "r²SCAN": {"distance_along_it_angstrom": [0.0, 2.4, 4.13, 6.37, 8.21, 9.48, 11.07], "uncorrected_energy_eV": [0.0, 0.19, 0.31, 0.6, 1.23, 0.56, 0.46], "lengths_angstrom": {"Si133–H258": [1.47, 1.47, 1.49, 1.58, 2.77, 2.66, 2.7], "Si133–N259": [3.46, 2.92, 2.12, 1.97, 1.81, 1.71, 1.71], "H258–H262": [3.04, 2.86, 2.35, 2.14, 1.02, 0.75, 0.74], "N259–H262": [1.01, 1.01, 1.02, 1.01, 1.26, 2.12, 2.31]}}}, "hydrogen's_vibrations_in_r²SCAN": {"moving_atoms_with_all_others_held": ["H258", "H262"], "harmonic_modes_per_cm": {"start": [777, 786, 841, 1242, 2234, 3439], "top": ["606i", 757, 1058, 1464, 1494, 1740], "end": [413, 450, 621, 662, 765, 4348]}, "zero_point_energy_to_add_eV": {"barrier": {"H": -0.174, "D": -0.123}, "reverse_barrier": {"H": -0.046, "D": -0.033}, "reaction_energy": {"H": -0.128, "D": -0.09}}}, "rates": {"about": "Estimates as (kT/h) exp(−barrier/kT), with any zero-point term above, and with no entropy or tunnelling. They are for atoms that already lie as at that end, so the supply of a reactant isn't in them. A barrier under 0.15 eV has none, nor has a path with no top between its ends, or an end that is held or that lies over a dip. The isotope ratio is from the harmonic partition functions of the modes above. An error of 0.1 eV is a factor of 18 at 125 °C, and of 6 at 400 °C.", "forward at 125 °C": {"log10_per_second": {"HSE06": -1.6, "HISS": -3.5, "r²SCAN": -0.3, "r²SCAN+rVV10": -0.1, "RPBE": -1.2}, "spread_in_decades": 3.4, "rate_over_that_with_D_for_every_moving_H": 4.9}, "forward at 400 °C": {"log10_per_second": {"HSE06": 4.6, "HISS": 3.4, "r²SCAN": 5.3, "r²SCAN+rVV10": 5.5, "RPBE": 4.8}, "spread_in_decades": 2.1, "rate_over_that_with_D_for_every_moving_H": 2.7}, "reverse at 125 °C": {"log10_per_second": {"HSE06": 3.4, "HISS": 1.1, "r²SCAN": 3.8, "r²SCAN+rVV10": 3.9, "RPBE": 5.7}, "spread_in_decades": 4.6, "rate_over_that_with_D_for_every_moving_H": 2.4}, "reverse at 400 °C": {"log10_per_second": {"HSE06": 7.5, "HISS": 6.2, "r²SCAN": 7.7, "r²SCAN+rVV10": 7.8, "RPBE": 8.8}, "spread_in_decades": 2.6, "rate_over_that_with_D_for_every_moving_H": 2.1}}, "electrons_in_HSE06": {"gap of Si, eV": 1.13, "start": {"iao_charges": {"H258": -0.14, "N259": -0.88, "H260": 0.29, "H261": 0.29, "H262": 0.3, "Si133": 1.18}}, "top": {"iao_charges": {"H258": -0.27, "N259": -0.81, "H260": 0.34, "H261": 0.33, "H262": 0.23, "Si133": 1.37}}, "end": {"iao_charges": {"H258": -0.01, "N259": -0.99, "H260": 0.32, "H261": 0.32, "H262": 0.03, "Si133": 1.39}, "localised orbitals over the valence edge of Si": [{"eV": -2.43, "spin": "both", "filling": 1.0, "largest_shares": {"N259": 0.32}}]}}, "ends_in_HSE06": {"start": [{"atom": "H258", "bonds_angstrom": {"Si133": 1.47}}, {"atom": "N259", "bonds_angstrom": {"H261": 1.011, "H260": 1.011, "H262": 1.011}, "bond_angles_degrees": [106.6, 106.9, 106.9]}, {"atom": "H260", "bonds_angstrom": {"N259": 1.011}}, {"atom": "H261", "bonds_angstrom": {"N259": 1.011}}, {"atom": "H262", "bonds_angstrom": {"N259": 1.011}}, {"atom": "Si133", "bonds_angstrom": {"H258": 1.47, "O234": 1.638, "O215": 1.643, "Si126": 2.455}, "bond_angles_degrees": [100.0, 106.1, 109.0, 110.2, 115.1, 115.6]}], "end": [{"atom": "H258", "bonds_angstrom": {"H262": 0.744}}, {"atom": "N259", "bonds_angstrom": {"H261": 1.003, "H260": 1.009, "Si133": 1.703}, "bond_angles_degrees": [112.8, 120.0, 123.6]}, {"atom": "H260", "bonds_angstrom": {"N259": 1.009}}, {"atom": "H261", "bonds_angstrom": {"N259": 1.003}}, {"atom": "H262", "bonds_angstrom": {"H258": 0.744}}, {"atom": "Si133", "bonds_angstrom": {"O234": 1.646, "O215": 1.652, "N259": 1.703, "Si126": 2.49}, "bond_angles_degrees": [102.5, 107.7, 108.4, 110.0, 112.6, 115.1]}]}, "near_atoms_in_HSE06_angstrom": {"start": {"H262": [1.51, -1.45, 2.64], "H258": [0.82, -0.38, -0.06], "N259": [2.28, -1.4, 1.98], "H261": [2.82, -0.58, 2.23], "H260": [2.86, -2.2, 2.15], "Si133": [1.07, -1.24, -1.22], "O244": [0.84, 2.06, -0.33], "Si146": [-0.21, 1.96, -1.56], "O234": [0.06, -2.53, -1.05], "Si126": [0.51, 0.31, -3.04], "O243": [-2.13, -2.38, 0.42], "O220": [-1.69, 1.72, -0.93], "O233": [-3.0, 0.08, 0.63], "Si162": [-2.57, 1.62, 0.41], "Si9": [-0.83, -3.29, 0.08], "Si1": [-3.27, -1.34, -0.08], "O215": [2.62, -1.78, -1.21], "Si140": [1.89, 3.0, 0.44], "O246": [0.06, -3.7, 1.37], "O211": [3.71, 0.53, -1.41], "O254": [-3.23, -1.15, -1.69], "H141": [1.7, 2.87, 1.89], "O200": [3.42, 2.6, 0.08], "Si153": [4.03, -0.99, -1.04], "O203": [0.1, -0.78, 4.43], "Si116": [-1.37, -0.07, -4.47], "Si127": [-3.02, -1.43, -3.3], "O250": [1.97, 0.99, 4.25], "Si158": [0.49, 0.74, 4.82], "O225": [4.8, -0.98, 0.37], "Si2": [1.11, -4.89, 1.73], "O240": [4.46, 1.07, 3.25], "O216": [2.01, -4.45, 3.02], "Si144": [-0.21, -2.05, 5.36], "Si130": [3.49, 1.45, 4.49], "O207": [5.47, -3.25, 1.27], "Si148": [3.18, -4.86, 4.07], "O218": [4.56, -4.34, 3.46]}, "top, those over 0.1 Å from the start": {"H262": [0.0, 0.0, 0.0], "H258": [-0.75, 0.37, -0.57], "N259": [1.09, -0.59, 0.29], "H261": [1.76, 0.12, 0.51], "H260": [1.0, -1.24, 1.07], "Si133": [1.22, -1.38, -1.32], "O244": [0.75, 2.15, -0.2], "Si146": [-0.33, 1.88, -1.42], "O234": [0.14, -2.58, -1.09], "O243": [-2.04, -2.23, 0.38], "O220": [-1.88, 2.23, -0.97], "O233": [-3.08, 0.24, 0.42], "Si162": [-2.68, 1.8, 0.35], "O215": [2.78, -1.92, -1.34], "Si140": [1.83, 3.12, 0.45], "O211": [3.61, 0.5, -1.28], "H141": [1.73, 3.07, 1.91], "O200": [3.33, 2.66, 0.04], "Si153": [4.12, -1.01, -1.11], "O225": [4.83, -1.07, 0.32]}, "end, those over 0.1 Å from the start": {"H262": [-1.06, -0.49, -0.88], "H258": [-1.36, -0.5, -1.56], "N259": [0.91, -0.61, 0.33], "H261": [1.07, 0.36, 0.51], "H260": [0.92, -1.17, 1.17], "Si133": [1.16, -1.35, -1.18], "O244": [0.81, 2.15, -0.26], "O234": [0.18, -2.67, -1.1], "Si126": [0.56, 0.31, -2.94], "O243": [-2.11, -2.36, 0.31], "O220": [-1.71, 1.94, -0.94], "O233": [-3.03, 0.11, 0.46], "O215": [2.72, -1.87, -1.3], "O254": [-3.48, -1.28, -1.74], "H141": [1.75, 2.98, 1.91]}}, "run_times": ["r²SCAN relaxation in our DFT code (257 atoms): 65 s on 16 vCPUs (AMD EPYC).", "r²SCAN single point with a search for lower states in our DFT code, 4 runs (257 to 261 atoms): 113 to 438 s each on 16 vCPUs (AMD EPYC, Intel Xeon).", "sketches of the reaction's routes from a model of springs: 5 s on 2 vCPUs (AMD EPYC).", "searches for saddles and their ends with a learned potential, and not DFT (261 atoms): 131 s on one shared H100.", "r²SCAN single point in our DFT code, 3 runs (261 atoms): 45 to 82 s each on 16 vCPUs (AMD EPYC 9755, Intel Xeon, Intel Xeon 6975P-C).", "r²SCAN relaxation of a reaction's end in our DFT code, 2 runs (261 atoms): 176 to 203 s each on 16 vCPUs (AMD EPYC 9755, Intel Xeon).", "r²SCAN elastic band in our DFT code (261 atoms): 2,419 s on 16 vCPUs (Intel Xeon).", "HSE06 relaxation in our DFT code (257 atoms): 22 s on one H200.", "HSE06 single point with a search for lower states in our DFT code (257 atoms): 37 s on one H200.", "HSE06 relaxation of a reaction's end in our DFT code, 2 runs (261 atoms): 563 to 813 s each on 16 vCPUs (Intel Xeon).", "HSE06 elastic band in our DFT code (261 atoms): 3,365 s on 32 vCPUs (AMD EPYC).", "HSE06 single point with a search for lower states in our DFT code, 3 runs (261 atoms): 590 to 1,950 s each on 32 vCPUs (AMD EPYC, Intel Xeon).", "HISS single point with a search for lower states in our DFT code, 3 runs (261 atoms): 660 to 725 s each on 32 vCPUs (AMD EPYC).", "HISS single point with a search for lower states in our DFT code (257 atoms): 46 s on one H200.", "RPBE single point with a search for lower states in our DFT code, 4 runs (257 to 261 atoms): 84 to 832 s each on 16 vCPUs (AMD EPYC, Intel Xeon).", "r²SCAN+rVV10 single point with a search for lower states in our DFT code, 4 runs (257 to 261 atoms): 151 to 371 s each on 16 vCPUs (AMD EPYC, Intel Xeon).", "r²SCAN displacements of hydrogen in our DFT code, 3 runs (261 atoms): 349 to 725 s each on 16 vCPUs (AMD EPYC, AMD EPYC 9755, Intel Xeon)."]}